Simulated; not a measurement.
{"formula": "ScRu2Si", "space_group": "Fm-3m", "property": "plasma frequency and Fermi velocity", "method": {"name": "r²SCAN", "program": "The DFT code and BoltzTraP2 26.3.1", "known_error": "In our tests on 28 metals, its plasma frequencies missed the measured ones by 13% in the median and were mostly too high, most of all in the magnets Fe and FeSn, at 1.7 and 2.6 times the measured."}, "notes": ["BoltzTraP2 interpolated the bands from 120 irreducible k-points. The sums over the Fermi surface are at 300 K, without spin–orbit coupling. The plasma frequency is Drude's, unscreened. All electrons are taken to have one mean free path λ, which isn't calculated. Correlations that make electrons heavier are left out."], "values": {"plasma_frequency_eV": 4.67, "rms_fermi_velocity_1e5_m_per_s": 3.7, "resistivity_times_mean_free_path_1e-16_ohm_m2": 8.87}, "structure": {"cell": {"a": 6.081}, "sites": [["Sc", "4a", 0, 0, 0], ["Ru", "8c", 0.25, 0.25, 0.25], ["Si", "4b", 0.5, 0.5, 0.5]], "relaxed_in": "r²SCAN", "starting_structure": "a calculated one from the Alexandria database"}, "ground_state": {"method": "r²SCAN", "program": "dft", "energy_above_hull_meV_per_atom": 47, "magnetic_order": "none"}, "notes_on_the_results": {"notes": ["On their own k-mesh, these sums have 0.86 states per eV and atom at the Fermi level."]}, "run_times": {"this_property": ["r²SCAN single point with band energies, 3 runs (4 atoms, 9×9×9 k-mesh): from 6 s (bands at 56 k-points) to 9 s (bands at 320 k-points) on 4 vCPUs (AMD EPYC), summing to 21 s.", "BoltzTraP2, band interpolation and Boltzmann transport, 2 runs (4 atoms, 6 bands): 8 s (56 irreducible k-points) and 8 s (120 irreducible k-points) on 4 vCPUs (Intel Xeon).", "Together these used 2.5 vCPU-minutes."]}}